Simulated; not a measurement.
{"formula": "YAuGe", "space_group": "P6_3mc", "property": "relaxed structure and ground state", "method": {"name": "vdW-DF3-opt2", "program": "VASP 6.6.1", "in_general": "The crystal is relaxed with density functional theory in VASP, a plane-wave PAW code, using vdW-DF3-opt2, a nonlocal van der Waals functional, with spin. DFT starts from a learned potential's guess (PET-MAD or PET-OMat) where that lies near the starting structure, and from the starting structure too where the guess goes far. A few collinear magnetic orders are tried wherever a moment survives, and the relaxation keeps the starting symmetry unless such an order lowers it. All this is at 0 K, for perfectly ordered crystals, without zero-point energy, spin–orbit coupling or a Hubbard U. VASP gives the energies, forces and stresses, and our own optimiser moves the atoms and the cell, with the stress corrected for the finite cutoff."}, "values": {"volume_Å3_per_atom": 20.71, "density_g_per_cm3": 9.58, "formation_energy_eV_per_atom": -0.886, "band_gap_eV": 0.0, "magnetic_order": "none"}, "structure": {"cell": {"a": 4.44, "c": 7.278}, "sites": [["Y", "2a", 0, 0, 0], ["Au", "2b", "1/3", "2/3", 0.2135], ["Ge", "2b", "1/3", "2/3", 0.792]], "relaxed_in": "vdW-DF3-opt2", "starting_structure": "a measured one from the Crystallography Open Database", "before_relaxation": {"space_group": "P6_3mc", "cell": {"a": 4.41, "c": 7.309}, "sites": [["Y", "2a", 0, 0, 0], ["Au", "2b", "1/3", "2/3", 0.2159], ["Ge", "2b", "1/3", "2/3", 0.7909]]}}, "measured": ["Measured at an unlisted temperature: a = 4.410 Å and c = 7.309 Å (Schnelle et al., Journal of Physics Condensed Matter, 1997; COD 1510171). The relaxed volume is 0.9% larger. In the measured cell, the relaxed fractional coordinates put every atom within 0.02 Å of its measured place."], "notes_on_the_results": {"notes": ["Relaxed YAuGe: space group P6_3mc, 6 atoms in the primitive cell, 20.71 Å³ per atom, 9.58 g/cm³", "Neighbours: Y has 6 Ge (3 at 2.98 and 3 at 3.33 Å), 6 Au (3 at 3.00 and 3 at 3.30 Å) and 2 Y at 3.64 Å. Au has 4 Ge (3 at 2.63 and 1 at 3.07 Å) and 6 Y (3 at 3.00 and 3 at 3.30 Å). Ge has 4 Au (3 at 2.63 and 1 at 3.07 Å) and 6 Y (3 at 2.98 and 3 at 3.33 Å).", "Formation energy: −0.886 eV per atom, from hcp Y (space group P6_3/mmc), fcc Au (space group Fm-3m) and Ge (space group Fd-3m).", "Magnetism: no moments. No lower state came from starting with parallel spins.", "Band gap (vdW-DF3-opt2): none, as the valence and conduction bands overlap, by at least 0.42 eV. The density of states at the Fermi level, averaged over about 0.1 eV, is 0.15 per eV per atom."]}, "run_times": {"this_calculation": ["VASP, vdW-DF3-opt2 single point, 4 runs (6 atoms): from 44 s (245 k-points, light settings) to 98 s (48 k-points, spin-polarised, light settings) on 16 vCPUs (Intel Xeon), summing to 4.5 min.", "The learned potential PET-OMat, finite-difference Hessian to precondition DFT's relaxation (6 atoms): 7 s on 4 vCPUs (Intel Xeon).", "VASP, vdW-DF3-opt2 relaxation (6 atoms, 196 k-points, 4 steps): 2.3 min on 16 vCPUs (Intel Xeon).", "VASP, vdW-DF3-opt2 single point with band energies (6 atoms, 486 k-points, bands at 367 k-points): 3.7 min on 16 vCPUs (AMD EPYC).", "Together these used 2.8 vCPU-hours."]}}